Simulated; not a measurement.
{"formula": "La5Zn2Sn", "space_group": "I4/mcm", "property": "plasma frequency and Fermi velocity", "method": {"name": "r²SCAN", "program": "The DFT code and BoltzTraP2 26.3.1", "known_error": "In our tests on 28 metals, its plasma frequencies missed the measured ones by 13% in the median and were mostly too high, most of all in the magnets Fe and FeSn, at 1.7 and 2.6 times the measured."}, "notes": ["These are the figures of the magnetic order that is given, and can change much with that order.", "The remaining notes are on the crystal's structure and ground state.", "r²SCAN can give a metal moments that are too large, or that the real one lacks, and can choose the wrong order."], "caution": "Some of these results are doubtful; see the notes after them.", "structure": {"cell": {"a": 8.633, "c": 13.302}, "sites": [["La", "4c", 0, 0, 0], ["La", "16l", 0.1572, 0.6572, 0.3547], ["Zn", "8h", 0.1377, 0.6377, 0], ["Sn", "4a", 0, 0, 0.25]], "relaxed_in": "r²SCAN", "starting_structure": "a measured one from the Crystallography Open Database"}, "values": {"plasma_frequency_eV": null, "rms_fermi_velocity_1e5_m_per_s": null, "resistivity_times_mean_free_path_1e-16_ohm_m2": null, "spin_polarisation_of_current_percent": null}, "ground_state": {"method": "r²SCAN", "program": "dft", "energy_above_hull_meV_per_atom": 11, "magnetic_order": "ferromagnetic"}, "notes_on_the_results": {"notes": ["BoltzTraP2 interpolated the bands from 726 irreducible k-points. The sums over the Fermi surface are at 300 K, without spin–orbit coupling. The plasma frequency is Drude's, unscreened. All electrons are taken to have one mean free path λ, which isn't calculated. Correlations that make electrons heavier are left out. The figures below failed a check, so they are only a guide, and aren't given as values.", "The plasma frequency is 1.74 eV in the ab plane and 2.03 along c, with a root mean square of 1.84. The root-mean-square velocity is 2.41 × 10⁵ m/s.", "The resistivity times λ is 42.3 × 10⁻¹⁶ Ω m² in the ab plane and 32.3 along c, with a harmonic mean of 38.3.", "The mean plasma frequency is 1.19 eV for the majority spin and 1.40 eV for the minority spin, which add in squares. In these sums the two spins have 0.35 and 0.34 states per eV and atom, with root-mean-square velocities of 2.20 and 2.61 × 10⁵ m/s. With one relaxation time, the current's spin polarisation is 16%, in favour of the minority spin.", "These figures fail our check of the slopes at some points, where the interpolated ones are about 8% too shallow.", "The remaining notes are on the crystal's structure and ground state.", "Its cell's c ends 7% shorter than in the measured structure from which it began, which is beyond the usual error.", "Spin–orbit coupling takes the ground state's density of states at the Fermi level from 0.73 to 0.34 per eV per atom. So large a change may come from a sharp peak, and is then unreliable."]}, "run_times": {"this_property": ["r²SCAN single point with band energies, 16 runs (16 atoms, 200 k-points, spin-polarised): from 43 s (bands at 22 k-points) to 4.9 min (bands at 288 k-points) on 16 vCPUs, summing to 37 min.", "BoltzTraP2, band interpolation and Boltzmann transport, 5 runs (16 atoms): from 4 s (25 bands, 22 irreducible k-points) to 10 s (24 bands, 726 irreducible k-points) on 4 vCPUs (AMD EPYC), summing to 28 s.", "Together these used 9.9 vCPU-hours."]}}